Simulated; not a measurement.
{"formula": "CsVIO6", "space_group": "P312", "property": "relaxed structure and formation energy", "method": {"name": "r²SCAN", "program": "our DFT code", "known_error": "On oxides and halides in our tests, it missed measured formation enthalpies by 0.07 eV per atom and volumes by 1% on average. Its competing phases and elements may have used any of our builds. Put on one zero, their energies agreed within 0.13 meV per atom in nine of ten, but about one magnetic run in fifty ended in another state."}, "notes": ["A learned potential took the relaxation's first steps, and DFT finished it. No distortion of lower symmetry was looked for, except any that an order of spins or orbitals brings, so the crystal may be unstable against one.", "The values with spin–orbit coupling rest on a further run, with no atom moved and the spins started along c. All the others leave it out. In our tests on six compounds, our DFT code and VASP differed by 0.01 eV per atom on average in the coupling's effect on the formation energy.", "The hull is built from a list of measured and predicted phases of these elements, in the same method. Most of those were relaxed by a learned potential and then loosely by DFT, which in a few left the potential's cell as it was.", "In our tests the cohesive energies of 22 transition metals missed by 0.4 eV per atom on average, and a compound carries its elements' errors in proportion.", "The formation energy is relative to bcc Cs, bcc V, solid I₂ and O₂ molecules.", "Our list of phases has no other structure of this formula, so none was compared.", "Its gap is called direct or indirect in the zone of the magnetic cell, which is twice as large as the crystal's primitive cell and folds its bands.", "r²SCAN can choose the wrong magnetic order, or give one to a crystal that really has none."], "caution": "Some of these results are doubtful; see the notes after them.", "values": {"formation_energy_eV_per_atom": -1.444, "energy_above_hull_meV_per_atom": 100, "cohesive_energy_eV_per_atom": 4.07, "band_gap_eV": 0.98, "gap_is_direct": false, "least_direct_gap_eV": 1.07, "density_g_per_cm3": 4.35, "volume_Å3_per_atom": 17.25, "magnetic_order": "antiferromagnetic", "kind_of_order_is_decided_in_this_method": false, "net_moment_μB_per_formula_unit": 0.0, "formation_energy_with_spin_orbit_eV_per_atom": -1.434, "band_gap_with_spin_orbit_eV": 0.97, "dimensions_of_bonding": 3, "is_polar": false, "nearest_neighbours_Å": {"I–O": 1.9, "V–O": 1.93, "Cs–O": 3.08}, "neighbours": {"Cs": "6 O at 3.08 Å [6 more O at 3.84 Å]", "V": "6 O at 1.93 Å [VO₆ octahedron, angles 77 to 104°]", "I": "6 O at 1.90 Å [IO₆ octahedron, angles 78 to 104°]", "O": "1 I at 1.90 Å, 1 V at 1.93 Å (I–O–V 102°) and 1 Cs at 3.08 Å"}, "lowest_mixture_of_other_formulas": [{"formula": "CsV3O8", "space_group": "P2_1/m", "share_of_atoms": 0.444, "formation_energy_eV_per_atom": -2.54, "structure_is_from": "the Materials Project"}, {"formula": "Cs2I4O11", "space_group": "P2_1/c", "share_of_atoms": 0.315, "formation_energy_eV_per_atom": -0.713, "structure_is_from": "the Materials Project"}, {"formula": "CsIO3", "space_group": "Pmn2_1", "share_of_atoms": 0.185, "formation_energy_eV_per_atom": -1.02, "structure_is_from": "the Materials Project"}, {"formula": "O2", "space_group": "C2/m", "share_of_atoms": 0.056, "formation_energy_eV_per_atom": -0.028, "structure_is_from": "the Materials Project"}], "energy_above_that_mixture_meV_per_atom": 100}, "structure": {"cell": {"a": 5.156, "c": 6.744}, "sites": [["Cs", "1a", 0, 0, 0], ["V", "1d", "1/3", "2/3", 0.5], ["I", "1f", "2/3", "1/3", 0.5], ["O", "6l", 0.4031, 0.0031, 0.6619]], "relaxed_in": "r²SCAN", "before_relaxation": {"source": "a calculated one from the Alexandria database", "space_group": "P312", "cell": {"a": 5.234, "c": 6.801}, "sites": [["Cs", "1a", 0, 0, 0], ["V", "1d", "1/3", "2/3", 0.5], ["I", "1f", "2/3", "1/3", 0.5], ["O", "6l", 0.4027, 0.0064, 0.6626]]}}, "notes_on_the_results": {"notes": ["Through its 6 O, V shares edges with 3 I. Through its 6 O, I shares edges with 3 V. That count leaves out Cs.", "The magnetic order is undecided, since the states that were compared may fill their orbitals differently.", "Without a U, the gap in r²SCAN of a compound with moments on an open d shell can be several times too narrow."]}, "run_times": {"relaxation_and_ground_state": ["The learned potential PET-OMat, first guess at the structure, which DFT may not use (9 atoms): 9 s on 4 vCPUs (Intel Xeon).", "Our DFT code, r²SCAN single point, 9 runs: from 11 s (9 atoms, 81 k-points, light settings) to 36 s (9 atoms, 384 k-points, spin-polarised) on 4 vCPUs (Intel Xeon), summing to 2.9 min.", "Our DFT code, r²SCAN single point, 4 runs (spin-polarised): from 9 s (18 atoms, 48 k-points, light settings) to 27 s (18 atoms, 135 k-points) on 16 vCPUs (Intel Xeon), summing to 74 s.", "Our DFT code, r²SCAN relaxation, 3 runs: from 8 s (9 atoms, 294 k-points, 3 steps) to 20 s (18 atoms, 60 k-points, spin-polarised, 6 steps) on 16 vCPUs (Intel Xeon), summing to 42 s.", "Our DFT code, r²SCAN relaxation (9 atoms, 150 k-points, 7 steps): 18 s on 4 vCPUs (Intel Xeon).", "Our DFT code, r²SCAN single point with band energies, 3 runs (18 atoms, spin-polarised): from 18 s (45 k-points, bands at 11 k-points) to 52 s (135 k-points, bands at 116 k-points) on 16 vCPUs (Intel Xeon), summing to 2.0 min.", "Our DFT code, r²SCAN+SOC single point with band energies (18 atoms, 45 k-points, bands at 11 k-points): 37 s on 16 vCPUs (Intel Xeon).", "Together these used 86 vCPU-minutes."]}}